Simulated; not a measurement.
{"formula": "Rb2PtF6", "space_group": "P-3m1", "property": "band gap", "method": {"name": "HSE06, without phonons or spin–orbit coupling, but for the values that name the coupling", "program": "dft", "known_error": "We have no test on such crystals, and in our tests on nine compounds of Pd, Pt or Ir without moments, none an oxide, fluoride or chloride, HSE06 missed the measured gap by 0.3 eV on average, either way."}, "notes": ["If this gap lies between the filled and the empty d levels of Pt, excitations within that shell can absorb light far below it.", "The change that spin–orbit coupling makes to the gap is from HSE06 made self-consistent with it."], "structure": {"cell": {"a": 5.95, "c": 4.769}, "sites": [["Rb", "2d", "1/3", "2/3", 0.2891], ["Pt", "1a", 0, 0, 0], ["F", "6i", 0.1589, 0.8411, 0.7785]], "relaxed_in": "r²SCAN", "starting_structure": "a calculated one from the Materials Project"}, "values": {"band_gap_eV": 4.93, "gap_type": "direct", "valence_top_at": "M", "conduction_bottom_at": "M", "least_direct_gap_eV": 4.93, "band_gap_with_spin_orbit_eV": 4.72, "least_direct_gap_with_spin_orbit_eV": 4.72}, "ground_state": {"method": "r²SCAN", "program": "dft", "energy_above_hull_meV_per_atom": 0, "band_gap_eV": 3.24, "band_gap_with_spin_orbit_eV": 3.02, "magnetic_order": "none"}, "notes_on_the_results": {"notes": ["The valence bands are as high at L, to within 0.01 eV."]}, "run_times": {"this_property": ["HSE06 single point (9 atoms, 48 k-points): 14 s on 16 vCPUs (Intel Xeon).", "HSE06 single point with band energies (9 atoms, 36 k-points, bands at 3 k-points): 10 s on 16 vCPUs (Intel Xeon).", "HSE06+SOC single point with band energies (9 atoms, 36 k-points, bands at 3 k-points): 45 s on 16 vCPUs (AMD EPYC).", "Together these used 18 vCPU-minutes."]}}